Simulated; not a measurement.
{"formula": "Y5Zr4Co4", "space_group": "I4/m", "property": "Bader charges", "method": {"name": "r²SCAN, with Bader's analysis of the density", "program": "our DFT code", "known_error": "In our tests on over 100 crystals, our DFT code's and VASP's mean charges of an element differed by 0.01 e in the median, and by about 0.3 e at most, in perchlorates, where our DFT code's match a calculation with all the electrons."}, "notes": ["Sites are numbered by element in the order of the structure's list, and are given only where an element's atoms differ by 0.05 e or more.", "A Bader charge is not an oxidation state: in a salt it's usually smaller, and in an alloy it also counts how the atoms share the space.", "Our own script averages the atoms' charges, and gives any maximum of the density on a bond between two like atoms of a non-metal or metalloid to those atoms.", "Electrons between the atoms, as in an electride, count as an atom's unless the density has a maximum there.", "The remaining notes are on the crystal's structure and ground state.", "r²SCAN puts the magnetic metals Cr, Fe and Co too low in energy beside many of their compounds, so one that has been made can seem unstable, most of all where that element is among its competing phases.", "r²SCAN can give a metal moments that are too large, or that the real one lacks, and can choose the wrong order."], "structure": {"cell": {"a": 12.932, "c": 3.481}, "sites": [["Y", "2a", 0, 0, 0], ["Y", "8h", 0.2974, 0.3649, 0], ["Zr", "8h", 0.1311, 0.5648, 0], ["Co", "8h", 0.0417, 0.2209, 0]], "relaxed_in": "r²SCAN", "starting_structure": "a calculated one from the Alexandria database"}, "values": {"mean_charges_e": {"Y": 1.3, "Zr": 0.36, "Co": -1.99}, "charges_of_unlike_sites_e": {"Y1": 1.1, "Y2": 1.35}, "mean_basin_volumes_Å3": {"Y": 18.6, "Zr": 22.7, "Co": 26.9}}, "ground_state": {"method": "r²SCAN", "program": "our DFT code", "energy_above_hull_meV_per_atom": 154, "magnetic_order": "ferromagnetic"}, "run_times": {"this_property": ["Our DFT code, r²SCAN single point with Bader charges (13 atoms, 324 k-points, spin-polarised): 31 s on 16 vCPUs (AMD EPYC)."]}}